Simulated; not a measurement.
{"formula": "Cs3InI4", "space_group": "Cmmm", "property": "Bader charges", "method": {"name": "r²SCAN+rVV10, with Bader's analysis of the density", "program": "our DFT code", "known_error": "In our tests on over 100 crystals, our DFT code's and VASP's mean charges of an element differed by 0.01 e in the median, and by about 0.3 e at most, in perchlorates, where our DFT code's match a calculation with all the electrons."}, "notes": ["A Bader charge is not an oxidation state: in a salt it's usually smaller, and in an alloy it also counts how the atoms share the space.", "Our own script averages the atoms' charges, and gives any maximum of the density on a bond between two like atoms of a non-metal or metalloid to those atoms.", "The values leave out spin–orbit coupling.", "The remaining notes are on the crystal's structure and ground state.", "The gap of a halide in r²SCAN+rVV10 is typically 25 to 35% too narrow, by our tests."], "structure": {"cell": {"a": 10.584, "b": 14.964, "c": 5.3}, "sites": [["Cs", "2a", 0, 0, 0], ["Cs", "4f", 0.25, 0.25, 0.5], ["In", "2b", 0.5, 0, 0], ["I", "4h", 0.2697, 0, 0.5], ["I", "4i", 0, 0.2615, 0]], "relaxed_in": "r²SCAN+rVV10", "starting_structure": "a calculated one from the Alexandria database"}, "values": {"mean_charges_e": {"Cs": 0.81, "In": 0.66, "I": -0.77}, "mean_basin_volumes_Å3": {"Cs": 41.7, "In": 36.2, "I": 60.9}}, "ground_state": {"method": "r²SCAN+rVV10", "program": "our DFT code", "energy_above_hull_meV_per_atom": 66, "magnetic_order": "none"}, "notes_on_the_results": {"notes": ["The basins leave out 4% of the cell, where the density is under 0.001 electrons per bohr³."]}, "run_times": {"this_property": ["Our DFT code, r²SCAN+rVV10 single point with Bader charges (8 atoms, 96 k-points): 42 s on 4 vCPUs (Intel Xeon)."]}}